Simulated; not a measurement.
{"step": "PH* → H* + P*", "face": "NiSi₂(111)", "about": "Part of a network of reactions for the thermal atomic layer deposition of NiSi2 on itself. The slab was cut from the crystal at rev-vdW-DF2's lattice (a = 5.437 Å), and is 10.9 Å thick, with its lowest 50% of atoms held and Si outermost. In rev-vdW-DF2 it had the lowest surface energy of 18 endings of 9 low-index faces that aren't polar, each in its smallest cell, at chemical potentials midway between those of the film's equilibria with its two neighbouring solids. In rev-vdW-DF2's tests of this slab with Cl, CO and an adatom, a finer k-mesh than the energies' moved an energy of adsorption by up to 0.02 eV (2.5%), a wider cell (where the site was the same) by 0.009 eV (1.1%), and more held layers by 0.01 eV (1.2%), where the percentages are of those energies' mean size.", "method": "Plane-wave PAW DFT in our DFT code. rev-vdW-DF2 made the structures and vibrations, from starts that learned potentials proposed, and r²SCAN+rVV10, optB88-vdW and RPBE are single points on those structures. optB88-vdW is close kin to rev-vdW-DF2, so their agreement shows little, and RPBE has no dispersion, so it binds large fragments too weakly. A star marks what is adsorbed. Each fragment is alone in its cell on a clean face, where a film that grows is crowded and rough. Energies are electronic, with no zero-point energy unless they say so. The slab is Ni36Si72, with its lowest 54 atoms held, in a cell of 1.15 nm² by 25 Å, with a dipole correction. Its k-mesh is 2×2 shifted for structures and 3×3 shifted for energies, which are extrapolated from a Gaussian smearing of 0.2 eV. Each energy had a search for lower electronic states. rev-vdW-DF2's also tested for a magnet, and the other methods have spin only where it found one. Wavenumbers are with the slab held still, so by the reduced mass the stretch of a bond to one of its atoms is too low, by up to about half where that atom is much the lighter. Reactants and products are each at their lowest found, and apart, from runs that aren't among those timed here. Atoms count as bonded within 1.22 times the sum of their covalent radii plus 0.1 Å, and hollows of different stacking aren't told apart.", "search": "The learned potential PET-MAD began 18 scans and 40 guesses with the bonds half made, and refined the lowest, which it also tried at 24 other places. Another learned potential climbed from 32 copies of the lowest tops. DFT tried 1 of the lowest paths, and a lower one may exist. Moves between sites and conformers are taken to be faster than the step. One calculator jumped between all these structures, which is the likely cause of any warning on its trajectory's energy.", "known_errors": ["Against 15 barriers of small molecules on Ru, Rh, Ir and NiAl, derived from measurements (three are those of functionals that match molecular beams, one of them RPBE), the mean absolute error was 0.41 eV (46% of the mean size) in rev-vdW-DF2, 0.50 (55%) in r²SCAN+rVV10, 0.35 (39%) in optB88-vdW and 0.16 (18%) in RPBE. On average rev-vdW-DF2 put the 7 from the gas 0.56 eV (77%) too low, the 5 splittings on the surface 0.29 eV (31%) too low and the 3 recombinations 0.28 eV (22%) too high. In rev-vdW-DF2, 29 differences between them of over 0.2 eV (0.87 on average) were 58% off, and 86% had the right sign. So rev-vdW-DF2 missed our pass mark (0.2 eV and 25%, with differences under 50% off and 85% right in sign). RPBE met it. Trends between faces are barely tested. No measured case had a halogen, a precursor or a large ligand, or was on Mo or a silicide.", "A random 162 steps were searched again on PET-MAD alone, about three times as hard and from another seed. In rev-vdW-DF2 its top was over 0.1 eV lower (about 14% of a typical barrier) in 24, and that much higher in 11. Only 10 of the lower ones were converged saddles that lead to the products, and those were at most 0.5 eV lower.", "As a test of the program alone, VASP made r²SCAN+rVV10 single points on the same structures for 1099 steps of smaller fragments without spin. Its barriers differed from our DFT code's by a mean 0.004 eV (0.6% of their mean size), and by at most 0.03."], "outcome": "The top is a saddle that was converged on DFT's forces, with a negative curvature along its mode. DFT relaxations from its two sides gave the structures before and after it. Those could stop at 0.05 eV/Å, so either may be a shelf and no true minimum.", "top_above_the_reactants_eV": {"rev-vdW-DF2": 0.16, "r²SCAN+rVV10": 0.16, "optB88-vdW": 0.17, "RPBE": 0.15, "range": "0.02 eV, 13% of their mean size (0.01 eV without RPBE)"}, "reaction_energy_eV": {"rev-vdW-DF2": -0.51, "r²SCAN+rVV10": -0.55, "optB88-vdW": -0.55, "RPBE": -0.57, "range": "0.06 eV, 11% of their mean size (0.04 eV without RPBE)", "signs": "agree"}, "rates": {"about": "By transition-state theory, at kT/h over the highest in free energy of the top and the two sides, with no tunnelling, diffusion or count of equivalent paths. Where two fragments meet, a constant is per site, and is to be multiplied by both coverages. The adsorbate's atoms vibrate harmonically on a rigid slab, with imaginary modes and those under 50 cm⁻¹ raised to that, which understates the entropy of what is loosely bound.", "°C": [200, 300, 400], "forward": {"rev-vdW-DF2_zero_point_change_to_the_top_eV": -0.09, "rev-vdW-DF2_prefactor_over_the_top_at_300_°C_per_s": "5.9e+12", "log10_rate_constant_per_s": {"rev-vdW-DF2": [12.0, 12.2, 12.3], "r²SCAN+rVV10": [12.0, 12.2, 12.3], "optB88-vdW": [11.8, 12.0, 12.2], "RPBE": [12.1, 12.2, 12.4], "range": [0.3, 0.2, 0.2], "range_without_RPBE": [0.2, 0.2, 0.1]}}, "backward": {"rev-vdW-DF2_zero_point_change_to_the_top_eV": -0.08, "rev-vdW-DF2_prefactor_over_the_top_at_300_°C_per_s": "8.8e+12", "log10_rate_constant_per_s": {"rev-vdW-DF2": [6.7, 7.8, 8.6], "r²SCAN+rVV10": [6.2, 7.4, 8.3], "optB88-vdW": [6.0, 7.3, 8.1], "RPBE": [6.1, 7.3, 8.2], "range": [0.7, 0.5, 0.5], "range_without_RPBE": [0.7, 0.5, 0.5]}}}, "in_rev-vdW-DF2": {"apart": {"PH*": "P to 1 Ni and 2 Si", "H*": "H to 1 Si", "P*": "P to 1 Ni and 3 Si"}, "along_the_path": {"before": {"eV_against_the_top_on_the_structures_mesh": -0.18, "parting_P1–H2_Å": 1.44, "bonded": "P to 1 Ni and 2 Si"}, "top": {"eV_against_the_top_on_the_structures_mesh": 0.0, "parting_P1–H2_Å": 1.73, "bonded": "P to 1 Ni and 2 Si; H to 1 Si"}, "after": {"eV_against_the_top_on_the_structures_mesh": -0.39, "parting_P1–H2_Å": 2.9, "bonded": "P to 1 Ni and 2 Si; H to 1 Si"}}, "at_the_top": {"bonds_to_the_slab_Å": {"P1–Ni(s)": [2.34], "P1–Si(s)": [2.39, 2.39], "H2–Si(s)": [1.72]}, "own_bonds_Å": {"P1–H2": 1.73}, "bader_charge_e": -0.69, "bader_charges_e": {"P1": -0.4, "H2": -0.29}, "work_function_eV": {"clean": 4.74, "with_it": 4.79}, "d_band_centre_of_the_bonded_atoms_when_clean_eV": -2.67, "largest_move_of_a_slab_atom_Å": 0.17, "wavenumbers_cm-1": "648i 178 180 292 617 1137", "structure_Å": "P1 0.00 0.00 1.42; H2 0.00 1.73 1.48; Ni(s) 0.01 0.37 -0.89; Si(s) 1.86 -0.75 0.11; Si(s) -1.85 -0.75 0.11; Si(s) 0.01 2.62 0.01"}}, "run_times": ["a search for a fragment's poses with the learned potential PET-MAD (110 atoms): 99 s on 16 vCPUs (AMD EPYC).", "a search for a step's saddles with the learned potential PET-MAD (110 atoms): 1,326 s on 16 vCPUs (Intel Xeon).", "rev-vdW-DF2 search for a saddle and its ends in our DFT code, with the learned potential PET-MAD choosing the steps (110 atoms): 1,011 s on 16 vCPUs (Intel Xeon).", "rev-vdW-DF2 relaxation of a slab in our DFT code (108 atoms): 33 s on 16 vCPUs (AMD EPYC).", "rev-vdW-DF2 single point on a slab in our DFT code, with a search for lower electronic states, 3 runs (108 to 110 atoms): 17 to 448 s each on 16 vCPUs (AMD EPYC, Intel Xeon).", "r²SCAN+rVV10 single point on a slab in our DFT code, with a search for lower electronic states, 2 runs (108 to 110 atoms): 129 to 141 s each on 16 vCPUs (AMD EPYC).", "optB88-vdW single point on a slab in our DFT code, with a search for lower electronic states, 2 runs (108 to 110 atoms): 29 to 46 s each on 16 vCPUs (AMD EPYC).", "RPBE single point on a slab in our DFT code, with a search for lower electronic states, 2 runs (108 to 110 atoms): 36 to 143 s each on 16 vCPUs (AMD EPYC, Intel Xeon).", "searches for saddles and their ends with a learned potential, and not DFT (110 atoms): 16 s on one shared H100.", "rev-vdW-DF2 force constants of an adsorbate by finite differences in our DFT code (110 atoms): 152 s on 16 vCPUs (AMD EPYC)."]}